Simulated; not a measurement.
{"formula": "RbKS", "space_group": "Pnma", "property": "point defect", "of": {"defect": "interstitial Rb"}, "method": {"name": "HSE06 supercell at one k-point, with the atoms held where r²SCAN+rVV10 left them after a search in PBEsol, and corrected for its size", "program": "VASP 6.6.1, with our DFT code for the band gap and the permittivities, and pydefect 0.10.1 for the correction"}, "notes": ["Charges from +1 to −1 were calculated, in a supercell of 48 atoms whose images lie 12.4 Å apart. There, at one mean-value k-point, away from Γ, VASP relaxed six defect structures with PBEsol, and then, with r²SCAN+rVV10, the best at each charge that the defect held. A relaxation stops, often at its first step in the second functional, once it is predicted to gain under 4 meV more in the first or 8 meV in the second, and that gain is counted. One that runs out of steps may have up to 50 meV left. The size correction (after Kumagai and Oba) uses a static permittivity of 7.3 to 8.0 by axis.", "Only its likeliest places were calculated, so a lower one may have been missed. Only the nearest neighbours are listed, so longer bonds may be left out.", "The remaining notes are on the crystal's structure and ground state.", "The gap in r²SCAN+rVV10 is typically 20 to 30% too narrow, by our tests."], "caution": "Some of these results are doubtful; see the notes after them.", "values": {"host_band_gap_eV": 3.41, "stable_charges": [1, 0], "transition_levels": [{"charges": "+1/0", "above_valence_band_eV": 3.33, "below_conduction_band_eV": 0.07, "kind": "shallow donor"}]}, "structure": {"cell": {"a": 8.135, "b": 4.977, "c": 9.38}, "sites": [["Rb", "4c", 0.0209, 0.25, 0.1821], ["K", "4c", 0.1502, 0.25, 0.576], ["S", "4c", 0.2635, 0.25, 0.8923]], "relaxed_in": "r²SCAN+rVV10", "starting_structure": "a calculated one from the Materials Project"}, "ground_state": {"method": "r²SCAN+rVV10", "program": "our DFT code", "energy_above_hull_meV_per_atom": 0, "magnetic_order": "none"}, "notes_on_the_results": {"notes": ["VASP then ran HSE06 on two of the defect's structures and on the perfect cell, with the atoms held. Those are the states that were stable in r²SCAN or might become so, and the hybrid hasn't tested any other charge. The valence-band top is the perfect cell's highest level, moved by r²SCAN's step from its k-point to the true top, and the gap of 3.4 eV is HSE06's by our DFT code.", "As the Fermi level rises through the gap, the defect's charge goes from +1 to 0. (+1/0) is shallow: no deeper state of its electron was found, and a hydrogen-like model with a calculated band mass of 0.32 free-electron masses binds it by roughly 0.075 eV. No negative state was found to be stable in the gap.", "Counting from the valence-band top, the study from r²SCAN+rVV10's energies, in the same gap, has (+1/0) shallow, about 0.075 eV from the conduction-band bottom by a hydrogen-like model.", "At a charge of +1, it has 1 K at 2.95 Å, 4 S at 3.04 to 3.26 Å and 3 Rb at 3.15 to 3.22 Å.", "In HSE06 some of the charge is in a band at a charge of 0, so that state is left out.", "These further numbers aren't settled. A state at a charge of 0 isn't counted, since some of the charge is in a band. If it is counted, then by HSE06's own states, at +1 and 0, (+1/0) lies 0.15 eV inside the conduction band. The energy of so spread an electron depends on the cell. At its one k-point, the perfect crystal's lowest empty level lies 0.51 eV above the conduction-band bottom, and the electron gains up to 0.09 eV by exchange with itself.", "A shallow level's depth isn't the hybrid's own, since the model takes its mass and permittivity from the study in r²SCAN. HSE06 often makes so wide a gap too narrow, by a few tenths of an eV or, in the widest, by over 2 eV, so levels may lie further from one edge or both than is given, and one just inside the true gap may be missed.", "The remaining notes are on the crystal's structure and ground state.", "Learned potentials relaxed some other structures of this formula and put them higher, and DFT didn't calculate them, so one may still be lower."], "on_the_method": {"known_error": "This sort of defect wasn't checked systematically, but donors' levels deeper than 0.1 eV were 0.3 eV from measured ones on average, and anion vacancies' 0.5 eV."}}, "run_times": {"this_property": ["Our DFT code, r²SCAN single point, 2 runs (12 atoms): 12 s (24 k-points) and 26 s (108 k-points) on 4 vCPUs (AMD EPYC).", "Our DFT code, r²SCAN single point with band energies (12 atoms, 24 k-points, bands at 54 k-points): 8 s on 16 vCPUs (AMD EPYC).", "Our DFT code, r²SCAN single point with band energies (12 atoms, 24 k-points, bands at 4 k-points): 13 s on 4 vCPUs (AMD EPYC).", "Our DFT code, HSE06 single point (12 atoms, 45 k-points): 69 s on 16 vCPUs (AMD EPYC).", "Our DFT code, r²SCAN single point with band energies (12 atoms, 54 k-points, bands at 4 k-points): 10 s on 4 vCPUs (AMD EPYC).", "Our DFT code, r²SCAN DFPT Γ-point phonons, permittivity and Born charges with their ground state (12 atoms, 54 k-points, further k-points of its own for the field's response): 37 s on 16 vCPUs (AMD EPYC).", "pydefect, finite-size charge corrections, 7 runs: 2 to 3 s each on 4 vCPUs (AMD EPYC), summing to 19 s.", "Its runs, timed or not, include those on the perfect crystal, and the semilocal search for the defect's structures."]}}